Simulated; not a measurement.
{"formula": "LaAuAsO", "space_group": "P4/nmm", "property": "Bader charges", "method": {"name": "r²SCAN, with Bader's analysis of the density", "program": "our DFT code", "known_error": "In our tests on over 100 crystals, our DFT code's and VASP's mean charges of an element differed by 0.01 e in the median, and by about 0.3 e at most, in perchlorates, where our DFT code's match a calculation with all the electrons."}, "notes": ["A Bader charge is not an oxidation state: in a salt it's usually smaller, and in an alloy it also counts how the atoms share the space.", "Our own script averages the atoms' charges, and gives any maximum of the density on a bond between two like atoms of a non-metal or metalloid to those atoms.", "Electrons between the atoms, as in an electride, count as an atom's unless the density has a maximum there.", "The values leave out spin–orbit coupling."], "structure": {"origin_choice": 2, "cell": {"a": 4.212, "c": 8.802}, "sites": [["La", "2c", 0.25, 0.25, 0.3682], ["Au", "2a", 0.75, 0.25, 0], ["As", "2c", 0.25, 0.25, 0.8195], ["O", "2b", 0.75, 0.25, 0.5]], "relaxed_in": "r²SCAN", "starting_structure": "a calculated one from the Open Quantum Materials Database"}, "values": {"mean_charges_e": {"La": 2.01, "Au": -0.27, "As": -0.39, "O": -1.35}, "mean_basin_volumes_Å3": {"La": 19.8, "Au": 21.5, "As": 23.3, "O": 13.4}}, "ground_state": {"method": "r²SCAN", "program": "our DFT code", "energy_above_hull_meV_per_atom": 89, "magnetic_order": "none"}, "run_times": {"this_property": ["Our DFT code, r²SCAN single point with Bader charges (8 atoms, 576 k-points): 20 s on 4 vCPUs (AMD EPYC)."]}}